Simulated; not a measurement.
{"formula": "Fe3Pt12Cu", "space_group": "P4/mmm", "property": "relaxed structure and formation energy", "method": {"name": "r²SCAN", "program": "our DFT code", "known_error": "On magnetic metals in our tests, it missed measured formation enthalpies by 0.08 eV per atom and volumes by 2% on average. Its competing phases and elements may have used any of our builds. Put on one zero, their energies agreed within 0.13 meV per atom in nine of ten, but about one magnetic run in fifty ended in another state."}, "notes": ["A learned potential took the relaxation's first steps, and DFT finished it. No distortion of lower symmetry was looked for, except any that an order of spins or orbitals brings, so the crystal may be unstable against one.", "The values with spin–orbit coupling rest on a further run, with no atom moved and the spins started along c. All the others leave it out. In our tests on six compounds, our DFT code and VASP differed by 0.01 eV per atom on average in the coupling's effect on the formation energy.", "The hull is built from a list of measured and predicted phases of these elements, in the same method. Most of those were relaxed by a learned potential and then loosely by DFT, which in a few left the potential's cell as it was.", "In our tests the cohesive energies of 22 transition metals missed by 0.4 eV per atom on average, and a compound carries its elements' errors in proportion.", "The states at the Fermi level are averaged over about 0.1 eV.", "A label such as Fe1 counts that element's sites, in the structure's order.", "The formation energy is relative to ferromagnetic bcc Fe, fcc Pt and fcc Cu.", "Our list of phases has no other structure of this formula, so none was compared.", "r²SCAN puts the magnetic metals Cr, Fe and Co too low in energy beside many of their compounds, so one that has been made can seem unstable, most of all where that element is among its competing phases. In our tests, the formation energies of CoSb, Co₂P, Zr₂Co, HfCo₂, FeGe, FeSi and Cr₃Si lay about 0.1 to 0.2 eV per atom above measured ones, but those of Pt's alloys with Cr or Fe (CrPt₃, FePt, FePt₃ and Fe₃Pt) lay about as far below.", "r²SCAN can give a metal moments that are too large, or that the real one lacks, and can choose the wrong order."], "values": {"formation_energy_eV_per_atom": -0.258, "energy_above_hull_meV_per_atom": 3, "cohesive_energy_eV_per_atom": 5.64, "band_gap_eV": 0.0, "states_at_fermi_level_per_eV_per_atom": 0.71, "unenhanced_sommerfeld_coefficient_mJ_per_K2_per_mol_of_atoms": 1.67, "density_g_per_cm3": 18.26, "volume_Å3_per_atom": 14.62, "magnetic_order": "ferromagnetic", "kind_of_order_is_decided_in_this_method": true, "net_moment_μB_per_formula_unit": 14.17, "formation_energy_with_spin_orbit_eV_per_atom": -0.24, "band_gap_with_spin_orbit_eV": 0.0, "states_at_fermi_level_with_spin_orbit_per_eV_per_atom": 0.7, "dimensions_of_bonding": 3, "is_polar": false, "nearest_neighbours_Å": {"Fe–Pt": 2.69, "Pt–Pt": 2.74, "Pt–Cu": 2.75}, "neighbours": {"Fe1 and Fe2": "12 Pt at 2.69 to 2.79 Å [cuboctahedron]", "Pt1, Pt3 and Pt4": "8 Pt at 2.74 to 2.75 Å and 4 Fe at 2.75 to 2.79 Å [cuboctahedron]", "Pt2": "8 Pt at 2.75 Å and 4 Cu at 2.75 Å [cuboctahedron]", "Pt5": "2 Fe at 2.69 Å, 8 Pt (2 at 2.74 and 6 at 2.75 Å) and 2 Cu at 2.75 Å [cuboctahedron]", "Cu": "12 Pt at 2.75 Å [cuboctahedron]"}, "shortest_distances_of_other_pairs_Å": {"Fe–Cu": 3.8, "Fe–Fe": 3.89, "Cu–Cu": 3.89}, "lowest_mixture_of_other_formulas": [{"formula": "FePt3", "space_group": "Pm-3m", "share_of_atoms": 0.5, "formation_energy_eV_per_atom": -0.297, "structure_is_from": "the Materials Project"}, {"formula": "FePt6Cu", "space_group": "P4/mmm", "share_of_atoms": 0.5, "formation_energy_eV_per_atom": -0.224, "structure_is_from": "Alexandria"}], "energy_above_that_mixture_meV_per_atom": 3}, "structure": {"cell": {"a": 3.887, "c": 15.483}, "sites": [["Fe", "1a", 0, 0, 0], ["Fe", "2g", 0, 0, 0.2545], ["Pt", "1c", 0.5, 0.5, 0], ["Pt", "1d", 0.5, 0.5, 0.5], ["Pt", "2h", 0.5, 0.5, 0.2499], ["Pt", "4i", 0, 0.5, 0.1253], ["Pt", "4i", 0, 0.5, 0.3747], ["Cu", "1b", 0, 0, 0.5]], "relaxed_in": "r²SCAN", "before_relaxation": {"source": "a calculated one from the Alexandria database", "space_group": "P4/mmm", "cell": {"a": 3.918, "c": 15.612}, "sites": [["Fe", "1a", 0, 0, 0], ["Fe", "2g", 0, 0, 0.254], ["Pt", "1c", 0.5, 0.5, 0], ["Pt", "1d", 0.5, 0.5, 0.5], ["Pt", "2h", 0.5, 0.5, 0.2496], ["Pt", "4i", 0, 0.5, 0.1251], ["Pt", "4i", 0, 0.5, 0.3743], ["Cu", "1b", 0, 0, 0.5]]}}, "run_times": {"relaxation_and_ground_state": ["The learned potential PET-OMat, first guess at the structure, which DFT may not use (16 atoms): 10 s on 4 vCPUs (AMD EPYC).", "Our DFT code, r²SCAN single point, 4 runs (16 atoms): from 34 s (243 k-points, light settings) to 41 s (36 k-points, spin-polarised) on 4 vCPUs (Intel Xeon), summing to 2.5 min.", "Our DFT code, r²SCAN single point, 21 runs (spin-polarised): from 9 s (16 atoms, 243 k-points, light settings) to 3.2 min (32 atoms, 576 k-points) on 16 vCPUs, summing to 18 min.", "Our DFT code, r²SCAN relaxation, 6 runs (spin-polarised): from 15 s (16 atoms, 196 k-points, 5 steps) to 3.1 min (32 atoms, 576 k-points, 4 steps) on 16 vCPUs, summing to 7.5 min.", "Our DFT code, r²SCAN single point with band energies (16 atoms, 1,152 k-points, bands at 111 k-points, spin-polarised): 50 s on 16 vCPUs (AMD EPYC).", "Our DFT code, r²SCAN single point with density of states (16 atoms, 98 k-points, 784-point k-mesh for the density of states, spin-polarised): 34 s on 16 vCPUs (Intel Xeon).", "Our DFT code, r²SCAN+SOC single point with density of states (16 atoms, 98 k-points, 784-point k-mesh for the density of states): 2.1 min on 16 vCPUs (Intel Xeon).", "Together these used 7.9 vCPU-hours."]}}